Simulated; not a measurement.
{"formula": "Ag2BeSnSe4", "space_group": "I-42m", "property": "point defect", "of": {"defect": "Al on Be's site"}, "method": {"name": "r²SCAN+rVV10 supercell at one k-point, searched from several starting structures in PBEsol, corrected for its size, and set against HSE06's band edges", "program": "VASP 6.6.1, with our DFT code for the band edges and the permittivity, and pydefect 0.10.1 for the correction"}, "notes": ["Only the nearest neighbours are listed, so longer bonds may be left out.", "The remaining notes are on the crystal's structure and ground state.", "The ground state's two gaps alone don't show whether spin–orbit coupling has inverted the bands.", "r²SCAN+rVV10 puts Cu's and Ag's filled d levels too high, so such a compound's gap is typically 0.6 to 1.1 eV too narrow, and can close."], "caution": "Some of these results are doubtful; see the notes after them.", "structure": {"cell": {"a": 5.52, "c": 12.643}, "sites": [["Ag", "4d", 0, 0.5, 0.25], ["Be", "2a", 0, 0, 0], ["Sn", "2b", 0, 0, 0.5], ["Se", "8i", 0.2254, 0.2254, 0.1116]], "relaxed_in": "r²SCAN+rVV10", "starting_structure": "a calculated one, made by putting other elements into a structure from the Materials Project or the Crystallography Open Database and relaxing it with the learned potential PET-OMat"}, "values": {"host_band_gap_eV": 0.72, "stable_charges": [1, 0], "further_charges_may_be_stable": true, "transition_levels": [{"charges": "+1/0", "above_valence_band_eV": null, "below_conduction_band_eV": null}], "formation_energy_with_fermi_level_at_valence_band_top_eV": {"+1": -0.21, "0": null}, "formation_energy_with_fermi_level_in_mid_gap_eV": 0.15, "growth_for_these_energies": {"favours_the_defect": "most", "chemical_potentials_from_elements_at_0_K_eV": {"Al": -2.37, "Be": -1.7}, "in_equilibrium_with": ["the phases into which the crystal would decompose, in its place", "solid BeSe from the Materials Project", "solid SnSe₂ from the Materials Project", "solid Ag₈SnSe₆ from the Materials Project", "solid AgAlSe₂ from the Materials Project", "solid AgSnSe₂ from the Materials Project"]}}, "ground_state": {"method": "r²SCAN+rVV10", "program": "our DFT code", "energy_above_hull_meV_per_atom": 54, "magnetic_order": "none"}, "notes_on_the_results": {"notes": ["Charges from +1 to −1 were calculated, in a supercell of 48 atoms whose images lie 10.8 Å apart. There, at one mean-value k-point, away from Γ, VASP relaxed ten defect structures with PBEsol, and then, with r²SCAN+rVV10, the best at each charge that the defect held. A relaxation stops, often at its first step in the second functional, once it is predicted to gain under 4 meV more in the first or 8 meV in the second, and that gain is counted. One that runs out of steps may have up to 50 meV left. The size correction (after Kumagai and Oba) uses a static permittivity of 9.5 to 12.0 by axis, from our DFT code's perturbation theory with r²SCAN. That functional gives this crystal a direct gap of only 0.19 eV, so the permittivity is a rough one, from a coarse k-mesh that avoids the points of high symmetry.", "Aligned by the mean electrostatic potential, HSE06's valence-band top lies 0.35 eV below r²SCAN+rVV10's, and its conduction-band bottom 0.22 eV above r²SCAN+rVV10's, whose gap is 0.15 eV with the supercell's settings. These values leave out spin–orbit coupling, which narrows the ground state's gap by 0.06 eV. Unless it is said below, a deep level stays put while those edges move, so its depth changes by that edge's shift.", "The level (+1/0) isn't settled: at a charge of 0, not every starting structure settled in the search for a distortion that traps its electron. It isn't known whether the defect can turn negative.", "At a charge of +1, it has 4 Se at 2.39 Å, where Be had 4 Se at 2.26 Å.", "These energies put the crystal 54 meV per atom above its competing phases of other formulas, so it is taken as level with them, which narrows the chemical potentials' range or fixes them.", "These further numbers aren't settled. A state at a charge of 0 isn't counted, since some of the charge is in a band. If it is counted, then by r²SCAN+rVV10's own states, at +1, 0 and −1, (+1/0) lies 0.24 eV inside the conduction band. A carrier in a wide orbital is counted from its band edge there, and moves with it from r²SCAN to HSE06. The energy of so spread an electron depends on the cell. At its one k-point, the perfect crystal's lowest empty level lies 0.46 eV above the conduction-band bottom.", "These numbers aren't settled, and are only for information. With the Fermi level at the valence-band top, the formation energy came out at 0.50 eV or less at a charge of 0. A bound isn't a run's energy, but that of the next charge with a weakly bound carrier added.", "With the Fermi level less than 0.21 eV above the valence-band top its energy is below zero, so it would form until it had pushed the Fermi level back. No growth is in equilibrium with so unstable a crystal. Its own atoms' chemical potentials are on average 0.05 eV higher than those that are used, and one element's may be many times that, which would shift the formation energies, but not the levels."], "on_the_method": {"known_error": "Twenty donors' levels were 0.15 eV from measured ones on average, but the seven deeper than 0.1 eV were 0.4 off and the worst 1.4; formation energies were 0.5 eV off for Schottky and Frenkel pairs, nearly all in halides, and a like calculation of neutral oxygen vacancies was 0.8 eV off."}}, "run_times": {"this_property": ["Our DFT code, r²SCAN single point, 2 runs (8 atoms): 7 s (75 k-points) and 14 s (200 k-points) on 4 vCPUs (AMD EPYC).", "Our DFT code, r²SCAN single point with band energies, 3 runs (8 atoms, 147 k-points): from 9 s (bands at 3 k-points) to 18 s (bands at 70 k-points) on 4 vCPUs (AMD EPYC), summing to 37 s.", "Our DFT code, HSE06 single point with band energies, 2 runs (8 atoms, 75 k-points): 51 s (bands at 1 k-point) and 80 s (bands at 3 k-points) on 16 vCPUs (AMD EPYC).", "Our DFT code, HSE06 single point (8 atoms, 75 k-points): 19 s on 16 vCPUs (AMD EPYC).", "Our DFT code, r²SCAN single point with band energies (8 atoms, 147 k-points, bands at 4 k-points): 10 s on 4 vCPUs (Intel Xeon 6975P-C).", "Our DFT code, r²SCAN DFPT permittivity and Born charges with their ground state (8 atoms, 75 k-points): 32 min on 4 vCPUs (Intel Xeon Platinum 8124M).", "Our DFT code, r²SCAN DFPT Γ-point phonons with their ground state (8 atoms, 75 k-points): 54 min on 4 vCPUs (Intel Xeon 6975P-C).", "pydefect, finite-size charge corrections, 10 runs: 2 s each on 4 vCPUs (AMD EPYC), summing to 20 s.", "Its runs, timed or not, include those on the perfect crystal, and any on an element, but not those behind its hull of competing phases."]}}